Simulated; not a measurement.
{"material": "amorphous SiO₂/largely crystalline HfO₂ with an oxide layer of 75% Sc and 25% Ge", "family": "dipole layers between amorphous silica and largely crystalline hafnia", "design": {"dopant": "Ge", "codopant": "Sc", "share": 75}, "added_cations_1e14_per_cm2": {"Ge": 1.81, "Sc": 5.44}, "method": "Learned potentials made this structure. NEP89 quenched the two films, and PET-MAD relaxed them, and then, with every mass set to 25 u, melted the middle of the stack at 5000 K, held it at 3200 K for 4.5 ps, cooled it to 1400 K in 9 ps and then to 100 K, and relaxed it. r²SCAN at 500 eV (PAW, Γ point, dipole correction) then relaxed it for up to 12 steps, towards 0.12 eV/Å. Atoms tagged 0 stayed where the potentials put them, and those tagged 2 moved as one body. The undoped stacks' and crystalline oxides' values were calculated beforehand in the DFT code, with the same PAW files. A threshold shift is the vacuum step of a blank, which is the same stack with a layer of HfO₂, less this stack's.", "check_against_measurements": "This method missed its check: for six elements, differences between mean shifts were 0.32 V off, where 0.25 was allowed and predicting no change gives 0.44. That supports a large change's direction, and not its size. The other quantities are unchecked. No measured shift was compared for Ge. Measured with Sc alone, in other stacks: −0.05 V for a whole film of its oxide, with fixed charge taken out (Adachi et al., ECS Transactions 11(4), 157, 2007).", "limits": "There is no silicon channel, gate metal or fixed charge, and the layer was put at the interface by hand. The potentials have no explicit long-range electrostatics. PET-MAD's energies favour large dipoles more than r²SCAN's do, so it probably exaggerates differences between layers. The slab's free faces can set its gap. The melt's height is fixed by an assumed volume for each oxide, which the added thickness mostly repeats.", "note": "This is one small glass. Its step scatters from glass to glass by 0.6 to 1.2 V, depending on the layer, so only the mean of many is a prediction. A state's shares are as the DFT code divides it among the atoms, and another division would give other shares.", "zero_of_the_shifts": "The blank only adds HfO₂ to HfO₂, which should shift nothing, yet its vacuum step lies 0.26 ± 0.05 V from that of the stack with no layer, for an unknown cause. So the zero of these shifts is unsure by about that much, and those from the blank were mostly more negative than the measured ones. This layer's mean shift is negative from the blank and positive from the stack with no layer, so the calculation doesn't show which way it moves a threshold.", "threshold_shift_of_all_cells_V": {"mean": -0.05, "standard_error": 0.074, "cells": 128, "mean_from_the_stack_with_no_layer": 0.215}, "r2SCAN": {"vacuum_step_hafnia_less_silica_eV": -2.46, "slab_gap_eV": 3.584, "highest_filled_state_shares": {"Si": 0.03, "O": 0.95, "Hf": 0.0, "Ge": 0.0, "Sc": 0.02}, "lowest_empty_state_shares": {"Si": 0.0, "O": 0.39, "Hf": 0.61, "Ge": 0.0, "Sc": 0.0}, "threshold_shift_V": 0.844, "largest_force_left_eV_per_angstrom": 0.102, "dopants": {"Ge": {"effective_coordination_number": 3.98, "oxygen_bond_angstrom": 1.748, "share_of_its_oxygens_on_Si": 0.43, "share_of_its_oxygens_on_Hf": 0.29}, "Sc": {"effective_coordination_number": 4.79, "oxygen_bond_angstrom": 2.08, "share_of_its_oxygens_on_Si": 0.35, "share_of_its_oxygens_on_Hf": 0.65}}, "Si_O_Si_bridges": 41, "oxygens_on_one_Si": 14, "O_O_bonds": 0}, "structure_from_the_learned_potentials": {"cell_angstrom": [10.5, 10.5, 29.0], "elements": "Si O Si O O O O O O Si O O O O Si Si O Si O Si O O O O Si O Si Si O O Si O O Si Si Si O O O Si O Si O O O Si Si Si Si O O O O O O O O O O O Si Si O O Si O O Si O O O O Hf O O O O O O O O O O O Hf Hf Hf O Hf O O O O O Hf Hf O O Hf O Hf O O O Hf O O O O Hf Hf O O Hf O O O O Hf Hf O O Hf Hf O O Hf O O Hf O O O Hf Hf O O O Hf O Hf O Hf O O O Ge O O O Sc Sc Sc O O O Sc Sc Sc O O Ge O O O", "tags": "111010101100101011100001100001100000100110101101111001101110001000011100111121222112111212221112212122221211222122212111211211122111122112212222111111111111111111111", "positions_angstrom": [[3.923, 1.47, 15.702], [0.015, 1.237, 10.608], [2.807, 7.913, 11.898], [9.895, 1.526, 6.313], [6.522, 2.467, 13.509], [2.95, 8.216, 5.591], [7.526, 7.55, 16.257], [3.954, 6.67, 9.016], [9.621, 3.3, 12.11], [10.209, 1.782, 12.124], [7.539, 0.433, 5.544], [5.524, 9.154, 5.516], [3.051, 8.685, 10.42], [8.316, 4.594, 7.956], [6.698, 9.389, 11.234], [4.426, 3.384, 8.839], [3.172, 3.807, 12.462], [7.176, 4.706, 9.139], [2.282, 2.349, 10.452], [0.412, 2.685, 6.856], [1.203, 8.597, 7.502], [1.874, 0.763, 8.48], [1.94, 2.366, 6.44], [6.829, 6.008, 10.034], [0.988, 8.823, 14.223], [10.326, 4.081, 6.291], [7.068, 9.426, 5.986], [8.041, 10.284, 8.586], [0.317, 2.795, 8.485], [5.591, 8.614, 10.247], [3.555, 2.638, 11.402], [9.375, 7.399, 7.536], [2.1, 6.208, 7.085], [9.219, 7.242, 5.919], [4.06, 9.236, 6.246], [2.875, 1.327, 7.29], [4.172, 1.46, 12.299], [3.12, 4.274, 8.51], [8.546, 5.795, 5.594], [8.728, 4.439, 11.376], [2.808, 2.449, 15.042], [1.636, 7.568, 6.312], [6.209, 10.497, 12.314], [5.764, 4.244, 8.486], [7.943, 3.694, 10.184], [5.548, 1.221, 13.172], [8.265, 1.59, 6.422], [4.238, 8.272, 9.34], [0.464, 6.6, 10.551], [4.706, 3.123, 10.404], [7.686, 10.096, 10.148], [0.289, 7.352, 5.386], [3.415, 0.221, 6.247], [9.728, 5.676, 11.013], [0.6, 10.24, 15.034], [9.588, 9.929, 8.25], [7.61, 4.966, 12.43], [4.956, 0.784, 14.649], [7.329, 8.205, 12.203], [7.849, 1.303, 8.0], [10.303, 8.498, 8.3], [2.657, 5.803, 8.56], [1.355, 5.788, 9.487], [7.112, 9.356, 7.618], [8.732, 4.411, 6.413], [4.313, 8.902, 7.797], [8.168, 8.371, 5.385], [1.089, 1.774, 9.511], [2.204, 8.9, 13.116], [10.446, 7.97, 9.827], [4.19, 2.051, 7.936], [7.878, 3.098, 5.92], [4.279, 9.399, 17.582], [2.34, 8.852, 18.287], [2.703, 3.523, 18.675], [10.1, 8.182, 13.701], [0.731, 4.205, 23.614], [0.299, 3.038, 19.35], [4.232, 4.206, 23.614], [0.732, 9.455, 23.615], [9.484, 1.796, 21.605], [4.184, 0.852, 19.599], [5.808, 3.438, 18.944], [7.732, 9.454, 23.614], [8.225, 7.73, 14.247], [4.34, 4.198, 17.706], [5.97, 6.99, 19.568], [4.233, 9.454, 23.614], [2.743, 7.29, 19.536], [5.983, 9.772, 21.795], [5.981, 1.798, 21.605], [9.483, 9.771, 21.794], [7.556, 8.156, 19.045], [9.065, 5.757, 14.673], [7.531, 4.427, 18.097], [2.482, 8.304, 23.185], [4.229, 7.014, 23.552], [1.164, 4.634, 13.977], [9.483, 3.054, 23.187], [9.335, 0.338, 17.319], [4.233, 5.639, 22.084], [7.734, 4.205, 23.615], [7.735, 7.013, 23.555], [4.234, 1.764, 23.562], [9.302, 7.04, 19.37], [2.482, 4.523, 21.796], [4.536, 8.395, 19.392], [2.627, 5.988, 18.0], [9.483, 4.518, 21.792], [5.983, 3.054, 23.188], [9.483, 8.303, 23.186], [7.824, 0.551, 19.941], [0.732, 7.012, 23.559], [4.234, 0.392, 22.089], [2.477, 7.05, 21.601], [4.203, 5.905, 20.023], [0.733, 1.764, 23.56], [4.4, 7.808, 16.447], [6.176, 1.45, 19.181], [0.916, 4.688, 18.43], [2.484, 1.802, 21.607], [6.18, 10.325, 17.764], [9.628, 1.38, 19.102], [2.482, 3.056, 23.189], [0.715, 0.434, 20.066], [0.788, 6.226, 19.84], [2.251, 1.657, 19.37], [5.984, 4.522, 21.797], [5.983, 7.047, 21.603], [8.009, 9.254, 17.264], [7.66, 5.735, 19.948], [6.985, 4.471, 16.184], [8.21, 9.653, 15.198], [7.734, 0.389, 22.087], [0.732, 5.641, 22.085], [9.402, 5.371, 18.194], [0.88, 4.952, 16.454], [7.733, 1.763, 23.557], [0.734, 0.391, 22.088], [5.834, 5.789, 17.972], [7.735, 5.638, 22.085], [9.486, 7.047, 21.603], [5.982, 8.304, 23.185], [2.484, 9.775, 21.798], [9.885, 8.386, 18.002], [6.506, 6.497, 14.042], [10.298, 4.61, 15.084], [9.355, 3.094, 15.081], [3.264, 0.182, 16.469], [9.262, 0.826, 12.987], [6.133, 6.507, 11.884], [5.873, 6.354, 15.892], [0.912, 9.784, 17.075], [1.496, 6.943, 11.74], [1.216, 1.126, 17.792], [8.063, 2.553, 18.407], [9.381, 0.804, 14.911], [2.673, 6.501, 16.066], [7.55, 4.032, 14.245], [4.183, 7.144, 12.246], [1.106, 1.898, 12.982], [2.066, 3.184, 13.652], [1.522, 8.018, 15.557], [4.136, 5.137, 15.921], [4.635, 2.377, 16.866]]}, "structure_after_r2SCAN": {"cell_angstrom": [10.5, 10.5, 29.0], "elements": "Si O Si O O O O O O Si O O O O Si Si O Si O Si O O O O Si O Si Si O O Si O O Si Si Si O O O Si O Si O O O Si Si Si Si O O O O O O O O O O O Si Si O O Si O O Si O O O O Hf O O O O O O O O O O O Hf Hf Hf O Hf O O O O O Hf Hf O O Hf O Hf O O O Hf O O O O Hf Hf O O Hf O O O O Hf Hf O O Hf Hf O O Hf O O Hf O O O Hf Hf O O O Hf O Hf O Hf O O O Ge O O O Sc Sc Sc O O O Sc Sc Sc O O Ge O O O", "tags": "111010101100101011100001100001100000100110101101111001101110001000011100111121222112111212221112212122221211222122212111211211122111122112212222111111111111111111111", "positions_angstrom": [[3.774, 1.251, 15.583], [-0.026, 1.162, 10.544], [2.693, 7.887, 11.839], [9.895, 1.526, 6.313], [6.332, 2.489, 13.134], [2.95, 8.216, 5.591], [7.063, 7.328, 16.021], [3.954, 6.67, 9.016], [9.593, 3.255, 12.019], [10.108, 1.708, 12.035], [7.539, 0.433, 5.544], [5.524, 9.154, 5.516], [2.957, 8.666, 10.37], [8.316, 4.594, 7.956], [6.636, 9.335, 11.186], [4.426, 3.384, 8.839], [3.138, 3.693, 12.518], [7.173, 4.699, 9.098], [2.179, 2.405, 10.453], [0.412, 2.685, 6.856], [1.203, 8.597, 7.502], [1.874, 0.763, 8.48], [1.94, 2.366, 6.44], [6.824, 6.025, 9.941], [0.71, 8.614, 14.03], [10.326, 4.081, 6.291], [7.068, 9.426, 5.986], [8.041, 10.284, 8.586], [0.317, 2.795, 8.485], [5.518, 8.588, 10.224], [3.479, 2.596, 11.365], [9.375, 7.399, 7.536], [2.1, 6.208, 7.085], [9.219, 7.242, 5.919], [4.06, 9.236, 6.246], [2.875, 1.327, 7.29], [4.012, 1.3, 12.152], [3.12, 4.274, 8.51], [8.546, 5.795, 5.594], [8.714, 4.395, 11.27], [2.665, 2.294, 15.017], [1.636, 7.568, 6.312], [6.123, 10.424, 12.256], [5.764, 4.244, 8.486], [7.882, 3.639, 10.127], [5.415, 1.179, 13.002], [8.265, 1.59, 6.422], [4.175, 8.274, 9.317], [0.426, 6.566, 10.494], [4.649, 3.136, 10.419], [7.66, 10.039, 10.139], [0.289, 7.352, 5.386], [3.415, 0.221, 6.247], [9.704, 5.61, 10.883], [0.265, 9.986, 14.868], [9.588, 9.929, 8.25], [7.608, 5.004, 12.273], [4.955, 0.865, 14.538], [7.179, 8.104, 12.154], [7.849, 1.303, 8.0], [10.303, 8.498, 8.3], [2.657, 5.803, 8.56], [1.339, 5.779, 9.445], [7.112, 9.356, 7.618], [8.732, 4.411, 6.413], [4.313, 8.902, 7.797], [8.168, 8.371, 5.385], [1.053, 1.754, 9.488], [1.988, 8.848, 13.016], [10.436, 7.969, 9.827], [4.19, 2.051, 7.936], [7.878, 3.098, 5.92], [3.808, 8.995, 17.208], [1.891, 8.505, 17.99], [2.214, 3.216, 18.508], [9.832, 7.991, 13.45], [0.197, 3.848, 23.3], [-0.21, 2.622, 18.981], [3.699, 3.848, 23.3], [0.198, 9.097, 23.301], [8.95, 1.438, 21.291], [3.677, 0.499, 19.386], [5.367, 3.234, 18.815], [7.198, 9.096, 23.3], [7.984, 7.498, 14.068], [3.856, 4.036, 17.669], [5.526, 6.72, 19.275], [3.7, 9.096, 23.301], [2.266, 6.959, 19.223], [5.449, 9.414, 21.481], [5.447, 1.441, 21.291], [8.95, 9.413, 21.48], [7.118, 7.854, 18.813], [8.85, 5.595, 14.569], [7.068, 4.109, 17.825], [1.948, 7.946, 22.872], [3.695, 6.656, 23.238], [1.056, 4.53, 13.935], [8.95, 2.697, 22.873], [8.978, 0.028, 17.221], [3.699, 5.281, 21.77], [7.201, 3.847, 23.301], [7.201, 6.655, 23.241], [3.7, 1.407, 23.248], [8.831, 6.685, 19.071], [1.948, 4.166, 21.482], [4.053, 8.032, 19.088], [2.161, 5.668, 17.709], [8.95, 4.161, 21.478], [5.449, 2.696, 22.874], [8.95, 7.946, 22.872], [7.182, 0.248, 19.649], [0.199, 6.655, 23.245], [3.7, 0.034, 21.775], [1.943, 6.692, 21.287], [3.723, 5.507, 19.675], [0.2, 1.406, 23.247], [3.932, 7.413, 16.105], [5.533, 1.196, 18.778], [0.449, 4.322, 18.209], [1.951, 1.444, 21.293], [5.698, 9.931, 17.45], [8.958, 1.074, 18.986], [1.949, 2.698, 22.876], [0.155, 0.092, 19.712], [0.3, 5.868, 19.576], [1.733, 1.302, 19.042], [5.45, 4.164, 21.483], [5.45, 6.689, 21.289], [7.552, 8.993, 17.034], [7.176, 5.405, 19.661], [6.611, 4.239, 15.92], [7.961, 9.409, 15.014], [7.2, 0.031, 21.774], [0.198, 5.283, 21.771], [8.941, 5.011, 17.933], [0.488, 4.584, 16.275], [7.199, 1.405, 23.243], [0.2, 0.034, 21.774], [5.415, 5.534, 17.691], [7.201, 5.28, 21.772], [8.952, 6.689, 21.289], [5.449, 7.946, 22.871], [1.95, 9.418, 21.484], [9.43, 8.014, 17.724], [6.251, 6.18, 13.828], [10.01, 4.351, 14.835], [9.046, 2.886, 14.823], [3.139, -0.179, 15.972], [9.093, 0.736, 12.796], [5.984, 6.435, 11.712], [5.441, 6.06, 15.62], [0.408, 9.408, 16.891], [1.438, 6.841, 11.712], [1.156, 0.669, 17.373], [7.522, 2.208, 18.042], [9.101, 0.596, 14.7], [2.17, 6.016, 15.697], [7.256, 4.003, 13.994], [4.066, 7.126, 12.194], [0.953, 1.794, 12.981], [1.965, 3.045, 13.626], [1.161, 7.701, 15.326], [3.735, 4.755, 15.781], [4.342, 1.992, 16.956]]}, "run_times": ["melt and quench of 2 cells with the learned potential PET-MAD, 64 runs (165 atoms): 1,991 to 5,880 s each on 4 vCPUs (AMD EPYC, Intel Xeon).", "r²SCAN relaxation, 128 runs (165 atoms): 129 to 1,307 s each on 16 vCPUs (AMD EPYC, Intel Xeon).", "HSE06 single point, 4 runs (165 atoms): 437 to 1,139 s each on 16 vCPUs (AMD EPYC, Intel Xeon)."]}